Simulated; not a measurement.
{"series": "Core levels of the products of the adsorption of GeCl4 on Si(100)", "what_changes": "how the surface is ended", "about": "These values are gathered from the members' own records, and the series may have further members that aren't given here. A pair of members is compared in the methods that have both. The methods disagree on it if two put it in opposite orders, each by more than any stated margin, and it's otherwise too close to tell if one is within that margin. Signs are counted likewise. A percentage is null where the mean size is within the margin. Agreement between methods doesn't show that they're right.", "quantities": [{"quantity": "Ge 3d5/2 binding energy from the clean face's vacuum level, in eV", "methods_and_checks": ["Plane-wave PAW DFT in VASP 6.6.1, as the difference of total energies with and without a core hole, corrected on a surface for the hole's periodic images. Each functional takes the same structure, which r²SCAN+rVV10 in our DFT code relaxed, mostly from a learned potential's proposal. Each element's binding energies are tied to one measured line, so the functionals' agreement on their size shows little, and it's their changes between members that test them. The runs have a frozen core, and on our test molecules r²SCAN's 2p shifts of Al, Si, P and S were on average 6 to 7% larger than all-electron PySCF's, by up to 0.6 eV, and some metals' were off by as large a share or more. A small shift whose initial- and final-state parts nearly cancel can be off by a larger one. A member with unlike atoms of an element gives the sort that its note names. Unless the quantity names an element, that atom can be of another element from one member to the next, as the one that binds comes first. Outside metals each face has its own zero, its vacuum level, so a change of binding energy between faces includes that of their potentials, and spectra wouldn't show it as it stands. Members can differ in their site and coverage, and their own records have the known errors."], "members": [{"member": "bare Si(100), with buckled dimers (p(2×2))", "note": "3d5/2 of Ge in Cl2Ge, bonded to 2 Cl, and to Si of the surface; its own record has a doubt; its sort is unchecked against measurements. Its energy was slow to settle, probably as electrons drifted into a level that the hole pulls down, so every functional's value may include some or all of that transfer.", "r²SCAN": 35.7, "HSE06": 35.97, "PBEsol": 35.64}, {"member": "Si(100)-(2×1), with one H on each dimer atom", "note": "3d5/2 of Ge in Cl3Ge, bonded to 3 Cl, and to Si of the surface; its sort is unchecked against measurements", "r²SCAN": 36.0, "HSE06": 36.13, "PBEsol": 35.87}, {"member": "Si(100)-(2×1), with one OH and one H on each dimer, and every OH on the same side of the row", "note": "3d5/2 of Ge in Cl3Ge, bonded to 3 Cl, and to Si of the surface; its own record has a doubt; its sort is unchecked against measurements", "r²SCAN": 36.01, "HSE06": 36.19, "PBEsol": 35.86}], "agreement": {"margin": 0.1, "all methods": {"on_each_member's_sign": {"agree": 3, "disagree": 0}, "on_each_pair's_order": {"agree": 2, "disagree": 0, "too_close_to_tell": 1}}, "HSE06 against r²SCAN": {"on_each_member's_sign": {"agree": 3, "disagree": 0}, "on_each_pair's_order": {"agree": 2, "disagree": 0, "too_close_to_tell": 1}, "mean_difference": 0.193, "mean_absolute_difference_as_percent_of_the_mean_size": 0.5, "mean_absolute_difference_in_changes_between_members_as_percent_of_their_mean_size": 45.2}, "PBEsol against r²SCAN": {"on_each_member's_sign": {"agree": 3, "disagree": 0}, "on_each_pair's_order": {"agree": 2, "disagree": 0, "too_close_to_tell": 1}, "mean_difference": -0.113, "mean_absolute_difference_as_percent_of_the_mean_size": 0.3, "mean_absolute_difference_in_changes_between_members_as_percent_of_their_mean_size": 29.0}}}, {"quantity": "shift from free GeCl4's Ge bonded to 4 Cl, in eV", "methods_and_checks": ["Plane-wave PAW DFT in VASP 6.6.1, as the difference of total energies with and without a core hole, corrected on a surface for the hole's periodic images. Each functional takes the same structure, which r²SCAN+rVV10 in our DFT code relaxed, mostly from a learned potential's proposal. Each element's binding energies are tied to one measured line, so the functionals' agreement on their size shows little, and it's their changes between members that test them. The runs have a frozen core, and on our test molecules r²SCAN's 2p shifts of Al, Si, P and S were on average 6 to 7% larger than all-electron PySCF's, by up to 0.6 eV, and some metals' were off by as large a share or more. A small shift whose initial- and final-state parts nearly cancel can be off by a larger one. A member with unlike atoms of an element gives the sort that its note names. Unless the quantity names an element, that atom can be of another element from one member to the next, as the one that binds comes first. Outside metals each face has its own zero, its vacuum level, so a change of binding energy between faces includes that of their potentials, and spectra wouldn't show it as it stands. Members can differ in their site and coverage, and their own records have the known errors."], "members": [{"member": "bare Si(100), with buckled dimers (p(2×2))", "note": "3d5/2 of Ge in Cl2Ge, bonded to 2 Cl, and to Si of the surface; counted from free GeCl4's Ge bonded to 4 Cl; its own record has a doubt; its sort is unchecked against measurements. Its energy was slow to settle, probably as electrons drifted into a level that the hole pulls down, so every functional's value may include some or all of that transfer.", "r²SCAN": -3.72, "HSE06": -3.55, "PBEsol": -3.61}, {"member": "Si(100)-(2×1), with one H on each dimer atom", "note": "3d5/2 of Ge in Cl3Ge, bonded to 3 Cl, and to Si of the surface; counted from free GeCl4's Ge bonded to 4 Cl; its sort is unchecked against measurements", "r²SCAN": -3.42, "HSE06": -3.39, "PBEsol": -3.39}, {"member": "Si(100)-(2×1), with one OH and one H on each dimer, and every OH on the same side of the row", "note": "3d5/2 of Ge in Cl3Ge, bonded to 3 Cl, and to Si of the surface; counted from free GeCl4's Ge bonded to 4 Cl; its own record has a doubt; its sort is unchecked against measurements", "r²SCAN": -3.41, "HSE06": -3.33, "PBEsol": -3.39}], "agreement": {"margin": 0.1, "all methods": {"on_each_member's_sign": {"agree": 3, "disagree": 0}, "on_each_pair's_order": {"agree": 2, "disagree": 0, "too_close_to_tell": 1}}, "HSE06 against r²SCAN": {"on_each_member's_sign": {"agree": 3, "disagree": 0}, "on_each_pair's_order": {"agree": 2, "disagree": 0, "too_close_to_tell": 1}, "mean_difference": 0.0933, "mean_absolute_difference_as_percent_of_the_mean_size": 2.7, "mean_absolute_difference_in_changes_between_members_as_percent_of_their_mean_size": 45.2}, "PBEsol against r²SCAN": {"on_each_member's_sign": {"agree": 3, "disagree": 0}, "on_each_pair's_order": {"agree": 2, "disagree": 0, "too_close_to_tell": 1}, "mean_difference": 0.0533, "mean_absolute_difference_as_percent_of_the_mean_size": 1.5, "mean_absolute_difference_in_changes_between_members_as_percent_of_their_mean_size": 29.0}}}, {"quantity": "Cl 2p3/2 binding energy from the clean face's vacuum level, in eV", "methods_and_checks": ["Plane-wave PAW DFT in VASP 6.6.1, as the difference of total energies with and without a core hole, corrected on a surface for the hole's periodic images. Each functional takes the same structure, which r²SCAN+rVV10 in our DFT code relaxed, mostly from a learned potential's proposal. Each element's binding energies are tied to one measured line, so the functionals' agreement on their size shows little, and it's their changes between members that test them. The runs have a frozen core, and on our test molecules r²SCAN's 2p shifts of Al, Si, P and S were on average 6 to 7% larger than all-electron PySCF's, by up to 0.6 eV, and some metals' were off by as large a share or more. A small shift whose initial- and final-state parts nearly cancel can be off by a larger one. A member with unlike atoms of an element gives the sort that its note names. Unless the quantity names an element, that atom can be of another element from one member to the next, as the one that binds comes first. Outside metals each face has its own zero, its vacuum level, so a change of binding energy between faces includes that of their potentials, and spectra wouldn't show it as it stands. Members can differ in their site and coverage, and their own records have the known errors."], "members": [{"member": "bare Si(100), with buckled dimers (p(2×2))", "note": "2p3/2 of Cl, bonded to Si of the surface; its sort is unchecked against measurements", "r²SCAN": 204.2, "HSE06": 204.15, "PBEsol": 204.12}, {"member": "Si(100)-(2×1), with one H on each dimer atom", "note": "2p3/2 of Cl, bonded to Si of the surface; its sort is unchecked against measurements", "r²SCAN": 203.87, "HSE06": 203.83, "PBEsol": 203.82}, {"member": "Si(100)-(2×1), with one OH and one H on each dimer, and every OH on the same side of the row", "note": "2p3/2 of Cl, bonded to Si of the surface; its own record has a doubt; its sort is unchecked against measurements", "r²SCAN": 203.7, "HSE06": 203.7, "PBEsol": 203.65}], "agreement": {"margin": 0.1, "all methods": {"on_each_member's_sign": {"agree": 3, "disagree": 0}, "on_each_pair's_order": {"agree": 3, "disagree": 0}}, "HSE06 against r²SCAN": {"on_each_member's_sign": {"agree": 3, "disagree": 0}, "on_each_pair's_order": {"agree": 3, "disagree": 0}, "mean_difference": -0.03, "mean_absolute_difference_as_percent_of_the_mean_size": 0.0, "mean_absolute_difference_in_changes_between_members_as_percent_of_their_mean_size": 10.0}, "PBEsol against r²SCAN": {"on_each_member's_sign": {"agree": 3, "disagree": 0}, "on_each_pair's_order": {"agree": 3, "disagree": 0}, "mean_difference": -0.06, "mean_absolute_difference_as_percent_of_the_mean_size": 0.0, "mean_absolute_difference_in_changes_between_members_as_percent_of_their_mean_size": 6.0}}}, {"quantity": "shift from free GeCl4's Cl bonded to Ge, in eV", "methods_and_checks": ["Plane-wave PAW DFT in VASP 6.6.1, as the difference of total energies with and without a core hole, corrected on a surface for the hole's periodic images. Each functional takes the same structure, which r²SCAN+rVV10 in our DFT code relaxed, mostly from a learned potential's proposal. Each element's binding energies are tied to one measured line, so the functionals' agreement on their size shows little, and it's their changes between members that test them. The runs have a frozen core, and on our test molecules r²SCAN's 2p shifts of Al, Si, P and S were on average 6 to 7% larger than all-electron PySCF's, by up to 0.6 eV, and some metals' were off by as large a share or more. A small shift whose initial- and final-state parts nearly cancel can be off by a larger one. A member with unlike atoms of an element gives the sort that its note names. Unless the quantity names an element, that atom can be of another element from one member to the next, as the one that binds comes first. Outside metals each face has its own zero, its vacuum level, so a change of binding energy between faces includes that of their potentials, and spectra wouldn't show it as it stands. Members can differ in their site and coverage, and their own records have the known errors."], "members": [{"member": "bare Si(100), with buckled dimers (p(2×2))", "note": "2p3/2 of Cl, bonded to Si of the surface; counted from free GeCl4's Cl bonded to Ge; its sort is unchecked against measurements", "r²SCAN": -2.32, "HSE06": -2.39, "PBEsol": -2.39}, {"member": "Si(100)-(2×1), with one H on each dimer atom", "note": "2p3/2 of Cl, bonded to Si of the surface; counted from free GeCl4's Cl bonded to Ge; its sort is unchecked against measurements", "r²SCAN": -2.65, "HSE06": -2.7, "PBEsol": -2.69}, {"member": "Si(100)-(2×1), with one OH and one H on each dimer, and every OH on the same side of the row", "note": "2p3/2 of Cl, bonded to Si of the surface; counted from free GeCl4's Cl bonded to Ge; its own record has a doubt; its sort is unchecked against measurements", "r²SCAN": -2.82, "HSE06": -2.83, "PBEsol": -2.86}], "agreement": {"margin": 0.1, "all methods": {"on_each_member's_sign": {"agree": 3, "disagree": 0}, "on_each_pair's_order": {"agree": 3, "disagree": 0}}, "HSE06 against r²SCAN": {"on_each_member's_sign": {"agree": 3, "disagree": 0}, "on_each_pair's_order": {"agree": 3, "disagree": 0}, "mean_difference": -0.0433, "mean_absolute_difference_as_percent_of_the_mean_size": 1.7, "mean_absolute_difference_in_changes_between_members_as_percent_of_their_mean_size": 12.0}, "PBEsol against r²SCAN": {"on_each_member's_sign": {"agree": 3, "disagree": 0}, "on_each_pair's_order": {"agree": 3, "disagree": 0}, "mean_difference": -0.05, "mean_absolute_difference_as_percent_of_the_mean_size": 1.9, "mean_absolute_difference_in_changes_between_members_as_percent_of_their_mean_size": 6.0}}}, {"quantity": "shift from the substrate's own line, of a surface atom that the species has changed, in eV", "methods_and_checks": ["Plane-wave PAW DFT in VASP 6.6.1, as the difference of total energies with and without a core hole, corrected on a surface for the hole's periodic images. Each functional takes the same structure, which r²SCAN+rVV10 in our DFT code relaxed, mostly from a learned potential's proposal. Each element's binding energies are tied to one measured line, so the functionals' agreement on their size shows little, and it's their changes between members that test them. The runs have a frozen core, and on our test molecules r²SCAN's 2p shifts of Al, Si, P and S were on average 6 to 7% larger than all-electron PySCF's, by up to 0.6 eV, and some metals' were off by as large a share or more. A small shift whose initial- and final-state parts nearly cancel can be off by a larger one. A member with unlike atoms of an element gives the sort that its note names. Unless the quantity names an element, that atom can be of another element from one member to the next, as the one that binds comes first. Outside metals each face has its own zero, its vacuum level, so a change of binding energy between faces includes that of their potentials, and spectra wouldn't show it as it stands. Members can differ in their site and coverage, and their own records have the known errors."], "members": [{"member": "bare Si(100), with buckled dimers (p(2×2))", "note": "2p3/2 of surface Si bonded to 3 Si, and to Cl of the species; its sort is unchecked against measurements", "r²SCAN": 0.77, "HSE06": 0.84, "PBEsol": 0.7}, {"member": "Si(100)-(2×1), with one H on each dimer atom", "note": "2p3/2 of surface Si bonded to H and 2 Si, and to Cl of the species; its sort is unchecked against measurements", "r²SCAN": 1.15, "HSE06": 1.15, "PBEsol": 0.99}, {"member": "Si(100)-(2×1), with one OH and one H on each dimer, and every OH on the same side of the row", "note": "2p3/2 of surface Si bonded to O and 2 Si, and to Cl of the species; its own record has a doubt; its sort is unchecked against measurements", "r²SCAN": 1.73, "HSE06": 1.73, "PBEsol": 1.53}], "agreement": {"margin": 0.1, "all methods": {"on_each_member's_sign": {"agree": 3, "disagree": 0}, "on_each_pair's_order": {"agree": 3, "disagree": 0}}, "HSE06 against r²SCAN": {"on_each_member's_sign": {"agree": 3, "disagree": 0}, "on_each_pair's_order": {"agree": 3, "disagree": 0}, "mean_difference": 0.0233, "mean_absolute_difference_as_percent_of_the_mean_size": 1.9, "mean_absolute_difference_in_changes_between_members_as_percent_of_their_mean_size": 7.3}, "PBEsol against r²SCAN": {"on_each_member's_sign": {"agree": 3, "disagree": 0}, "on_each_pair's_order": {"agree": 3, "disagree": 0}, "mean_difference": -0.143, "mean_absolute_difference_as_percent_of_the_mean_size": 11.8, "mean_absolute_difference_in_changes_between_members_as_percent_of_their_mean_size": 13.5}}}]}